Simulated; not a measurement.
{"formula": "AgMg(SO4)2", "space_group": "P2_1/c", "property": "altermagnetism and spin splitting", "method": {"name": "r²SCAN", "program": "dft", "known_error": "Its classing of a given order agreed with a second analysis for all 137 antiferromagnets in our tests, and r²SCAN overstated the largest splitting by 40% in the one metal that we set against photoemission (Yang et al., arXiv:2405.12575)."}, "notes": ["These values belong to the calculated collinear order, which may well not be the real one, and another order would have others.", "A mean splitting is over a k-mesh with points where symmetry allows no splitting, which in our tests made it typically 5% too low, and can hide most of a small one.", "The remaining notes are on the crystal's structure and ground state.", "r²SCAN can choose the wrong magnetic order, or give one to a crystal that really has none."], "caution": "Some of these results are doubtful; see the notes after them.", "values": {"is_altermagnet": true, "largest_spin_moment_within_a_sphere_μB": 0.47, "wave_type": "d", "mean_splitting_in_the_top_1_eV_of_filled_states_eV": 0.015, "mean_splitting_in_the_bottom_1_eV_of_empty_states_eV": 0.007, "largest_splitting_in_those_filled_states_eV": 0.098, "is_clearly_below_other_sorts_of_order": false, "best_other_order_less_best_altermagnet_meV_per_magnetic_atom": 0.0}, "structure": {"cell": {"a": 4.978, "b": 8.581, "c": 8.29, "beta": 122.02}, "sites": [["Ag", "2a", 0, 0, 0], ["Mg", "2d", 0.5, 0, 0.5], ["S", "4e", 0.1989, 0.1798, 0.7288], ["O", "4e", 0.1193, 0.6387, 0.927], ["O", "4e", 0.2154, 0.1447, 0.2542], ["O", "4e", 0.2778, 0.1168, 0.9145], ["O", "4e", 0.4399, 0.1298, 0.6895]], "relaxed_in": "r²SCAN", "starting_structure": "a guess, made by putting other elements into another crystal's structure, and relaxing or resizing it with learned potentials"}, "ground_state": {"method": "r²SCAN", "program": "dft", "energy_above_hull_meV_per_atom": 0, "magnetic_order": "antiferromagnetic"}, "notes_on_the_results": {"notes": ["In the calculated order, spins are parallel out to 4.98 Å, and opposed in all of the Ag–Ag pairs at 5.97 Å and in all at 6.20 Å. The real crystal's pattern can be another.", "It is an altermagnet, of d-wave type. No translation or inversion takes one spin's atoms to the other's, but a twofold screw rotation does. So the two spins' bands are split, with a sign that changes across two surfaces through Γ. Of the orders that were searched, the best that isn't an altermagnet lies within 1 meV per Ag of it, which is too close to rank. That compares the best order of each sort on the structure and k-points of the search's rougher runs, and so leaves out what each gains by relaxing. An order that alternates from cell to cell is no altermagnet. For each of the 7 distinct ways to double the cell, the one that is most like this order was also run, with no atom moved from this order's own relaxed structure. The lowest of those, which alternates across the (100) planes, lies within 1 meV per Ag of it, which is too close to rank. The energy that is given for the best other order counts the lowest of the doubled cells too.", "The splittings leave out spin–orbit coupling, and are between each band and the same band of the other spin at its k-point. The largest splitting found in the top 1 eV of the filled states is 0.098 eV, between −0.79 and −0.69 eV from the valence top, at a point near k = (0.47, 0.29, −0.22). Bands are paired in order of energy, which understates a splitting where they cross. Here k is in the reciprocal axes of the conventional cell.", "The remaining notes are on the crystal's structure and ground state.", "Without a U, the gap in r²SCAN of a compound with moments on an open d shell can be several times too narrow."]}, "run_times": {"this_property": ["r²SCAN single point, 8 runs (spin-polarised): from 10 s (24 atoms, 64 k-points) to 37 s (48 atoms, 32 k-points) on 16 vCPUs (AMD EPYC), summing to 3.3 min."]}}